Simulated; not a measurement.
{"material": "amorphous SiO₂/largely crystalline HfO₂ with an oxide layer of 75% Ta and 25% In", "family": "dipole layers between amorphous silica and largely crystalline hafnia", "design": {"dopant": "In", "codopant": "Ta", "share": 75}, "added_cations_1e14_per_cm2": {"In": 1.81, "Ta": 5.44}, "method": "Learned potentials made this structure. NEP89 quenched the two films, and PET-MAD relaxed them, and then, with every mass set to 25 u, melted the middle of the stack at 5000 K, held it at 3200 K for 4.5 ps, cooled it to 1400 K in 9 ps and then to 100 K, and relaxed it. r²SCAN at 500 eV (PAW, Γ point, dipole correction) then relaxed it for up to 12 steps, towards 0.12 eV/Å. Atoms tagged 0 stayed where the potentials put them, and those tagged 2 moved as one body. The undoped stacks' and crystalline oxides' values were calculated beforehand in the DFT code, with the same PAW files. A threshold shift is the vacuum step of a blank, which is the same stack with a layer of HfO₂, less this stack's.", "check_against_measurements": "This method missed its check: for six elements, differences between mean shifts were 0.32 V off, where 0.25 was allowed and predicting no change gives 0.44. That supports a large change's direction, and not its size. The other quantities are unchecked. No measured shift was compared for In.", "limits": "There is no silicon channel, gate metal or fixed charge, and the layer was put at the interface by hand. The potentials have no explicit long-range electrostatics. PET-MAD's energies favour large dipoles more than r²SCAN's do, so it probably exaggerates differences between layers. The slab's free faces can set its gap. The melt's height is fixed by an assumed volume for each oxide, which the added thickness mostly repeats.", "note": "This is one small glass. Its step scatters from glass to glass by 0.6 to 1.2 V, depending on the layer, so only the mean of many is a prediction. A state's shares are as the DFT code divides it among the atoms, and another division would give other shares.", "zero_of_the_shifts": "The blank only adds HfO₂ to HfO₂, which should shift nothing, yet its vacuum step lies 0.26 ± 0.05 V from that of the stack with no layer, for an unknown cause. So the zero of these shifts is unsure by about that much, and those from the blank were mostly more negative than the measured ones. This layer's mean shift is negative from the blank and positive from the stack with no layer, so the calculation doesn't show which way it moves a threshold.", "threshold_shift_of_all_cells_V": {"mean": -0.148, "standard_error": 0.063, "cells": 125, "mean_from_the_stack_with_no_layer": 0.108}, "r2SCAN": {"vacuum_step_hafnia_less_silica_eV": -2.082, "slab_gap_eV": 3.479, "highest_filled_state_shares": {"O": 0.96, "Si": 0.03, "Hf": 0.0, "Ta": 0.0, "In": 0.01}, "lowest_empty_state_shares": {"O": 0.37, "Si": 0.01, "Hf": 0.05, "Ta": 0.52, "In": 0.06}, "threshold_shift_V": 0.911, "largest_force_left_eV_per_angstrom": 0.086, "dopants": {"In": {"effective_coordination_number": 4.57, "oxygen_bond_angstrom": 2.068, "share_of_its_oxygens_on_Si": 0.67, "share_of_its_oxygens_on_Hf": 0.0}, "Ta": {"effective_coordination_number": 4.96, "oxygen_bond_angstrom": 1.933, "share_of_its_oxygens_on_Si": 0.32, "share_of_its_oxygens_on_Hf": 0.44}}, "Si_O_Si_bridges": 41, "oxygens_on_one_Si": 14, "O_O_bonds": 0}, "structure_from_the_learned_potentials": {"cell_angstrom": [10.5, 10.5, 29.0], "elements": "O O O O O Si Si O O O O O O O Si O O Si O O O Si Si Si Si O O Si O O O Si O Si O O O O O O O Si O O O Si O Si O O Si Si O O Si O Si O O Si Si O O O Si O Si O O Si O Si Hf Hf Hf Hf Hf O O O O Hf O O Hf O Hf Hf Hf O O O O Hf O Hf O O O O O O O O O O O O O O O Hf Hf O Hf O Hf O O O Hf O Hf O O O O Hf O Hf O Hf Hf Hf O O O O O O O O O Hf O O O O Ta Ta O O O Ta O Ta O O O O Ta In O O O O Ta O O In", "tags": "11101111001111100001111010001011000001101101100001000001001011000110000121212121212221212211122211122221221121121221221211112211111121221221221111111111111111111111111111", "positions_angstrom": [[4.496, 8.864, 11.886], [2.629, 7.791, 10.293], [2.262, 4.479, 9.767], [6.349, 4.383, 5.526], [6.987, 8.9, 9.168], [3.746, 7.53, 11.45], [2.841, 3.208, 10.617], [4.873, 6.418, 11.04], [3.03, 7.819, 5.879], [0.044, 4.913, 8.257], [0.014, 0.447, 9.488], [2.875, 10.164, 16.626], [9.138, 0.808, 13.728], [6.996, 4.791, 10.968], [3.355, 6.354, 14.112], [4.617, 9.996, 6.047], [5.6, 1.878, 5.533], [1.66, 4.864, 8.313], [2.139, 3.711, 7.281], [2.871, 6.889, 12.69], [7.45, 7.314, 11.169], [7.689, 3.349, 10.688], [2.497, 8.972, 9.184], [7.954, 4.515, 5.791], [6.406, 6.217, 10.551], [3.749, 8.804, 8.228], [10.024, 2.492, 7.212], [2.183, 3.877, 5.66], [6.575, 2.53, 9.832], [4.959, 3.397, 7.606], [2.811, 7.34, 15.311], [2.529, 0.74, 15.475], [3.728, 3.622, 5.23], [8.817, 10.15, 5.927], [9.662, 0.844, 5.195], [1.021, 2.878, 5.065], [1.15, 9.013, 8.225], [8.072, 2.845, 12.207], [6.404, 6.364, 8.938], [2.187, 6.271, 7.718], [7.683, 4.655, 14.359], [8.051, 10.104, 13.282], [5.723, 0.973, 8.005], [9.445, 8.547, 9.752], [2.557, 10.418, 9.903], [6.803, 7.678, 8.078], [1.872, 5.429, 5.251], [10.202, 9.527, 8.709], [5.679, 7.827, 6.909], [8.093, 9.775, 11.67], [5.149, 3.364, 5.978], [10.038, 2.383, 5.584], [9.385, 9.998, 7.428], [8.171, 4.303, 7.406], [5.798, 0.552, 6.423], [4.018, 2.451, 9.796], [9.48, 3.697, 8.154], [8.848, 3.365, 5.044], [1.617, 2.155, 10.872], [4.233, 8.568, 6.714], [7.984, 8.681, 10.476], [9.002, 3.363, 9.688], [7.244, 10.468, 6.044], [8.555, 5.945, 5.274], [9.135, 7.288, 5.993], [3.306, 3.744, 12.102], [5.321, 2.342, 8.821], [8.223, 7.359, 7.352], [0.26, 7.228, 6.171], [1.817, 6.752, 6.207], [8.934, 8.699, 5.192], [1.23, 0.61, 10.55], [0.91, 1.323, 23.519], [4.839, 4.883, 19.814], [3.505, 3.073, 22.434], [10.409, 8.199, 19.737], [8.753, 6.573, 22.411], [1.034, 3.215, 19.87], [2.389, 4.821, 22.139], [6.256, 3.311, 19.528], [7.634, 4.824, 22.126], [2.524, 3.095, 18.481], [4.876, 3.077, 23.908], [7.318, 10.067, 23.944], [6.17, 1.321, 23.53], [9.009, 9.998, 20.119], [3.506, 6.574, 22.432], [7.776, 3.007, 18.086], [8.751, 10.072, 22.41], [2.062, 3.07, 23.956], [2.617, 4.907, 14.483], [0.937, 6.516, 19.629], [2.681, 10.481, 14.059], [6.17, 4.822, 23.528], [10.12, 3.072, 23.886], [0.915, 4.82, 23.521], [9.308, 7.65, 17.869], [1.187, 4.036, 17.198], [8.968, 2.915, 20.167], [4.915, 1.329, 21.949], [4.916, 8.323, 21.948], [7.319, 6.573, 23.942], [2.061, 6.573, 23.948], [1.22, 1.236, 18.174], [7.635, 8.322, 22.124], [10.162, 1.326, 21.93], [6.617, 1.272, 18.19], [9.255, 1.233, 18.13], [10.163, 8.327, 21.931], [0.251, 9.208, 15.443], [3.804, 10.047, 20.351], [6.172, 8.32, 23.526], [0.833, 4.772, 15.484], [7.318, 3.074, 23.944], [0.914, 8.324, 23.519], [3.873, 6.644, 20.363], [3.504, 10.076, 22.431], [4.874, 10.076, 23.903], [4.969, 6.204, 14.174], [2.06, 10.073, 23.952], [2.567, 10.187, 18.786], [8.98, 4.759, 18.3], [5.238, 1.464, 19.823], [6.235, 10.129, 20.085], [10.121, 6.574, 23.886], [4.874, 6.574, 23.908], [3.753, 3.078, 20.341], [5.191, 8.236, 19.866], [5.105, 9.198, 15.348], [7.691, 6.444, 18.243], [6.716, 8.364, 18.339], [10.296, 4.908, 19.826], [8.752, 3.074, 22.411], [10.422, 1.387, 19.878], [2.387, 1.325, 22.136], [10.163, 4.821, 21.933], [0.895, 1.119, 15.561], [2.39, 8.326, 22.138], [4.913, 4.827, 21.948], [6.264, 6.334, 19.652], [10.118, 10.078, 23.885], [7.634, 1.322, 22.133], [8.694, 9.782, 16.722], [7.642, 10.115, 18.61], [5.172, 6.665, 16.678], [0.731, 9.222, 17.993], [3.844, 8.55, 18.315], [10.352, 6.48, 15.477], [10.47, 0.074, 16.935], [3.928, 3.118, 13.838], [4.575, 1.652, 13.1], [3.742, 4.577, 18.215], [1.077, 10.077, 20.211], [8.527, 2.905, 14.158], [8.568, 8.739, 14.104], [4.122, 8.161, 16.428], [3.124, 2.248, 15.399], [8.141, 2.557, 15.959], [7.641, 6.83, 16.02], [6.676, 0.205, 13.726], [9.191, 7.963, 15.784], [0.545, 10.32, 13.706], [0.794, 10.214, 11.796], [5.326, 3.778, 14.864], [8.93, 6.625, 20.222], [3.741, 1.395, 18.47], [6.273, 5.387, 15.441], [10.258, 3.544, 14.337], [6.742, 4.651, 17.178], [4.775, 10.084, 13.424]]}, "structure_after_r2SCAN": {"cell_angstrom": [10.5, 10.5, 29.0], "elements": "O O O O O Si Si O O O O O O O Si O O Si O O O Si Si Si Si O O Si O O O Si O Si O O O O O O O Si O O O Si O Si O O Si Si O O Si O Si O O Si Si O O O Si O Si O O Si O Si Hf Hf Hf Hf Hf O O O O Hf O O Hf O Hf Hf Hf O O O O Hf O Hf O O O O O O O O O O O O O O O Hf Hf O Hf O Hf O O O Hf O Hf O O O O Hf O Hf O Hf Hf Hf O O O O O O O O O Hf O O O O Ta Ta O O O Ta O Ta O O O O Ta In O O O O Ta O O In", "tags": "11101111001111100001111010001011000001101101100001000001001011000110000121212121212221212211122211122221221121121221221211112211111121221221221111111111111111111111111111", "positions_angstrom": [[4.497, 8.683, 11.799], [2.594, 7.726, 10.216], [2.242, 4.466, 9.766], [6.349, 4.383, 5.526], [6.95, 8.913, 9.138], [3.714, 7.379, 11.338], [2.829, 3.181, 10.578], [4.857, 6.279, 10.953], [3.03, 7.819, 5.879], [0.044, 4.913, 8.257], [0.029, 0.489, 9.405], [2.756, 9.95, 16.358], [9.061, 0.672, 13.66], [7.078, 4.789, 10.954], [3.212, 6.112, 13.914], [4.617, 9.996, 6.047], [5.6, 1.878, 5.533], [1.66, 4.864, 8.313], [2.139, 3.711, 7.281], [2.775, 6.705, 12.509], [7.403, 7.324, 11.142], [7.682, 3.32, 10.634], [2.492, 8.956, 9.168], [7.954, 4.515, 5.791], [6.416, 6.178, 10.518], [3.749, 8.804, 8.228], [10.024, 2.492, 7.212], [2.183, 3.877, 5.66], [6.526, 2.558, 9.81], [4.959, 3.397, 7.606], [2.678, 7.128, 15.091], [2.422, 0.558, 15.237], [3.728, 3.622, 5.23], [8.817, 10.15, 5.927], [9.662, 0.844, 5.195], [1.021, 2.878, 5.065], [1.15, 9.013, 8.225], [8.012, 2.71, 12.113], [6.429, 6.347, 8.914], [2.187, 6.271, 7.718], [7.592, 4.485, 14.219], [7.913, 10.055, 13.2], [5.723, 0.973, 8.005], [9.421, 8.568, 9.756], [2.577, 10.401, 9.89], [6.803, 7.678, 8.078], [1.872, 5.429, 5.251], [10.202, 9.527, 8.709], [5.679, 7.827, 6.909], [7.964, 9.816, 11.583], [5.149, 3.364, 5.978], [10.038, 2.383, 5.584], [9.385, 9.998, 7.428], [8.171, 4.303, 7.406], [5.798, 0.552, 6.423], [3.971, 2.4, 9.745], [9.48, 3.697, 8.154], [8.848, 3.365, 5.044], [1.615, 2.124, 10.883], [4.233, 8.568, 6.714], [7.937, 8.683, 10.433], [9.008, 3.316, 9.671], [7.244, 10.468, 6.044], [8.555, 5.945, 5.274], [9.135, 7.288, 5.993], [3.344, 3.741, 12.025], [5.292, 2.333, 8.8], [8.223, 7.359, 7.352], [0.26, 7.228, 6.171], [1.817, 6.752, 6.207], [8.934, 8.699, 5.192], [1.232, 0.6, 10.479], [0.714, 1.146, 23.203], [4.674, 4.705, 19.493], [3.308, 2.896, 22.118], [10.229, 8.05, 19.442], [8.556, 6.396, 22.095], [0.872, 3.031, 19.598], [2.192, 4.645, 21.822], [6.08, 3.118, 19.334], [7.437, 4.647, 21.81], [2.378, 2.905, 18.189], [4.679, 2.9, 23.591], [7.121, 9.891, 23.628], [5.973, 1.145, 23.214], [8.818, 9.795, 19.84], [3.309, 6.398, 22.115], [7.634, 2.843, 17.922], [8.554, 9.896, 22.094], [1.865, 2.894, 23.639], [2.463, 4.69, 14.332], [0.782, 6.383, 19.344], [2.598, 10.31, 13.827], [5.973, 4.646, 23.211], [9.923, 2.896, 23.57], [0.718, 4.644, 23.205], [9.146, 7.498, 17.6], [0.979, 3.955, 17.046], [8.787, 2.737, 19.854], [4.718, 1.152, 21.632], [4.719, 8.146, 21.631], [7.122, 6.396, 23.626], [1.864, 6.397, 23.632], [1.073, 1.079, 17.868], [7.438, 8.146, 21.807], [9.965, 1.15, 21.613], [6.459, 1.117, 17.934], [9.099, 1.024, 17.895], [9.966, 8.15, 21.615], [0.096, 9.004, 15.208], [3.629, 9.885, 20.052], [5.975, 8.144, 23.21], [0.672, 4.648, 15.302], [7.121, 2.897, 23.628], [0.717, 8.147, 23.202], [3.691, 6.453, 20.041], [3.306, 9.899, 22.114], [4.677, 9.899, 23.586], [4.812, 5.866, 13.977], [1.863, 9.897, 23.635], [2.411, 10.006, 18.488], [8.843, 4.609, 18.028], [5.065, 1.276, 19.528], [6.058, 9.95, 19.796], [9.924, 6.397, 23.569], [4.678, 6.398, 23.591], [3.548, 2.914, 20.019], [5.024, 8.044, 19.572], [5.017, 8.96, 15.084], [7.538, 6.275, 18.021], [6.548, 8.188, 18.06], [10.19, 4.754, 19.508], [8.555, 2.897, 22.095], [10.287, 1.224, 19.59], [2.19, 1.149, 21.82], [9.966, 4.645, 21.617], [0.792, 0.922, 15.296], [2.193, 8.15, 21.821], [4.716, 4.651, 21.632], [6.098, 6.168, 19.409], [9.922, 9.902, 23.568], [7.437, 1.146, 21.816], [8.532, 9.619, 16.457], [7.47, 9.95, 18.328], [5.023, 6.477, 16.452], [0.553, 9.077, 17.712], [3.671, 8.358, 18.05], [10.181, 6.328, 15.215], [10.305, -0.072, 16.657], [3.856, 2.987, 13.733], [4.408, 1.533, 12.895], [3.617, 4.356, 17.868], [0.91, 9.929, 19.921], [8.434, 2.74, 14.039], [8.346, 8.617, 13.92], [3.989, 7.98, 16.17], [3.013, 2.067, 15.253], [8.059, 2.422, 15.849], [7.483, 6.633, 15.789], [6.572, 0.224, 13.676], [9.007, 7.793, 15.555], [0.436, 10.099, 13.505], [0.725, 10.104, 11.621], [5.301, 3.476, 14.789], [8.765, 6.456, 19.916], [3.589, 1.2, 18.16], [6.144, 5.172, 15.276], [10.17, 3.37, 14.179], [6.562, 4.495, 17.045], [4.71, 10.006, 13.248]]}, "run_times": ["melt and quench of 2 cells with the learned potential PET-MAD, 64 runs (170 atoms): 2,376 to 5,275 s each on 4 vCPUs (AMD EPYC, Intel Xeon).", "r²SCAN relaxation, 128 runs (170 atoms): 103 to 959 s each on 16 vCPUs (AMD EPYC, Intel Xeon).", "HSE06 single point, 4 runs (170 atoms): 453 to 756 s each on 16 vCPUs (AMD EPYC, Intel Xeon)."]}